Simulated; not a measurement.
{"formula": "CuMg2GaS4", "space_group": "I-42m", "property": "point defect", "of": {"defect": "S vacancy"}, "method": {"name": "r²SCAN supercell at one k-point, searched from several starting structures in PBEsol, corrected for its size, and set against HSE06's band edges", "program": "VASP 6.6.1, with our DFT code for the band edges and the permittivity, and pydefect 0.10.1 for the correction", "known_error": "Seven anion vacancies' levels were 0.6 eV from measured ones on average; formation energies were 0.5 eV off for Schottky and Frenkel pairs, nearly all in halides, and a like calculation of neutral oxygen vacancies was 0.8 eV off."}, "notes": ["Charges from +2 to −4 were calculated, in a supercell of 48 atoms whose images lie 10.3 Å apart. There, at one mean-value k-point, away from Γ, VASP relaxed 19 defect structures with PBEsol, and then, with r²SCAN, the best at each charge that the defect held. A relaxation stops, often at its first step in the second functional, once it is predicted to gain under 4 meV more in the first or 8 meV in the second, and that gain is counted. One that runs out of steps may have up to 50 meV left. The size correction (after Kumagai and Oba) uses a static permittivity of 7.5 to 7.7 by axis.", "The remaining notes are on the crystal's structure and ground state.", "r²SCAN puts Cu's and Ag's filled d levels too high, so such a compound's gap is typically 0.6 to 1.1 eV too narrow, and can close."], "caution": "Some of these results are doubtful; see the notes after them.", "values": {"host_band_gap_eV": 2.96, "stable_charges": [2, 0, -1], "transition_levels": [{"charges": "+2/0", "above_valence_band_eV": 0.86, "below_conduction_band_eV": 2.1}, {"charges": "0/-1", "above_valence_band_eV": 2.92, "below_conduction_band_eV": 0.04}], "formation_energy_with_fermi_level_at_valence_band_top_eV": {"+2": 0.57, "+1": 1.6, "0": 2.29, "-1": 5.21, "-2": 8.17, "-3": 12.08}, "formation_energy_with_fermi_level_in_mid_gap_eV": 2.29, "growth_for_these_energies": {"favours_the_defect": "most", "chemical_potentials_from_elements_at_0_K_eV": {"S": -1.25}, "in_equilibrium_with": ["the phases into which the crystal would decompose, in its place", "solid CuGaS₂ from the Materials Project", "solid Cu₃Ga from the Materials Project", "solid GaS from the Materials Project"]}, "opposite_growth": {"chemical_potentials_from_elements_at_0_K_eV": {"S": 0.0}, "in_equilibrium_with": ["the phases into which the crystal would decompose, in its place", "elemental S"], "adds_to_formation_energy_eV": 1.25}, "unpaired_electrons": {"+2": 0, "0": 0, "-1": 1}, "capture_of_a_carrier": {"charge_before": 2, "captures": "electron", "zero_phonon_line_eV": 1.93, "relaxation_energy_eV": 1.27, "mean_phonon_energy_meV": 17, "huang_rhys_factor": 75.5, "classical_barrier_to_nonradiative_capture_eV": 0.08, "emission_peak_if_radiative_eV": 0.65, "emission_width_at_300_K_eV": 0.61}}, "structure": {"cell": {"a": 5.494, "c": 10.919}, "sites": [["Cu", "2a", 0, 0, 0], ["Mg", "4d", 0, 0.5, 0.25], ["Ga", "2b", 0, 0, 0.5], ["S", "8i", 0.2464, 0.2464, 0.384]], "relaxed_in": "r²SCAN", "starting_structure": "a calculated one, made by putting other elements into a structure from the Materials Project or the Crystallography Open Database and relaxing it with the learned potential PET-OMat"}, "ground_state": {"method": "r²SCAN", "program": "our DFT code", "energy_above_hull_meV_per_atom": 38, "magnetic_order": "none"}, "notes_on_the_results": {"notes": ["Aligned by the mean electrostatic potential, HSE06's valence-band top lies 0.77 eV below r²SCAN's, and its conduction-band bottom 0.13 eV above r²SCAN's, whose gap is 2.06 eV with the supercell's settings. Unless it is said below, a deep level stays put while those edges move, so its depth changes by that edge's shift.", "The level (+2/0) takes more than one electron at once (negative U), and there the charge +1 lies 0.17 eV higher.", "At a charge of +2, its nearest Ga (at first 2.30 Å away) moves about 0.7 Å outwards, its nearest Cu (at first 2.34 Å away) moves about 0.65 Å outwards, and its 2 nearest Mg (at first 2.43 Å away) move about 0.6 Å outwards. At a charge of 0, its nearest Ga (at first 2.30 Å away) moves about 0.5 Å inwards, its nearest Cu (at first 2.34 Å away) moves about 0.6 Å outwards, and its 2 nearest Mg (at first 2.43 Å away) move about 0.2 Å inwards. At a charge of −1, with one unpaired electron and 44% of the atoms' spin on one Ga and one Cu, its nearest Ga (at first 2.30 Å away) moves about 0.35 Å inwards, its nearest Cu (at first 2.34 Å away) moves about 0.35 Å inwards, and its 2 nearest Mg (at first 2.43 Å away) move about 0.45 Å inwards.", "These energies put the crystal 38 meV per atom above its competing phases of other formulas, so it is taken as level with them, which narrows the chemical potentials' range or fixes them.", "At a charge of +2 the defect can capture an electron from the conduction-band bottom, which frees 1.93 eV. The atoms then move, by 7.5 amu^½ Å in mass-weighted distance, and give 1.27 eV to phonons, so the emission peaks at 0.65 eV. Of that relaxation, 0.07 eV is the correction for the cell's size, mostly for the ions' polarisation beyond it. The motion and its forces are only those within the cell. By the forces that set off that motion, the phonons' mean energy is 17 meV, and so the Huang–Rhys factor is 75. That makes the band 0.35 eV wide at half its height in the cold, and 0.61 eV at 300 K. The two states' parabolas cross 0.08 eV up, which is the classical barrier to capture without light. Any error in HSE06's gap passes into these energies. This capture is at the level (+2/+1), 1.03 eV above the valence-band top and 1.93 eV below the conduction-band bottom. That isn't among the levels above, since the state at a charge of +1 misses being stable by 0.17 eV where it comes nearest. In that state, with one unpaired electron and 36% of the atoms' spin on one Ga, its nearest Ga (at first 2.30 Å away) moves about 0.05 Å inwards, its nearest Cu (at first 2.34 Å away) moves about 0.6 Å outwards, and its 2 nearest Mg (at first 2.43 Å away) move about 0.15 Å outwards. Stiff modes rule the phonons' mean energy, so the Huang–Rhys factor is a lower bound. In our tests in GaN, this method's emission peaks were 0.15 to 0.9 eV too low.", "With the Fermi level at the valence-band top, the formation energy is 15.96 eV at a charge of −4. By these runs that charge is never stable, and in a larger cell the defect may not keep it.", "At a charge of −2 and −3, where it isn't stable, the last carriers may be the band's own, which only so small a cell holds near the defect. The size correction reaches 2.5 eV, so the energy at a charge of −3 is less sure. The level (0/−1) lies inside r²SCAN's own conduction band, and would leave the gap if it moved with that edge to HSE06's. The level (0/−1) lies so near the conduction-band bottom that the charge −1 may not be stable. HSE06 often makes so wide a gap too narrow, by a few tenths of an eV or, in the widest, by over 2 eV, so levels may lie further from one edge or both than is given, and one just inside the true gap may be missed. The edges' error also passes into the formation energies of charged states, and of those with a shallow or localised carrier."]}, "run_times": {"this_property": ["Our DFT code, r²SCAN single point (8 atoms, 75 k-points): 9 s on 4 vCPUs (Intel Xeon Platinum 8124M).", "Our DFT code, HSE06 single point with band energies (8 atoms, 75 k-points, bands at 2 k-points): 36 s on 16 vCPUs (AMD EPYC).", "Our DFT code, r²SCAN single point with band energies (8 atoms, 147 k-points, bands at 4 k-points): 6 s on 4 vCPUs (Intel Xeon 6975P-C).", "Our DFT code, r²SCAN DFPT Γ-point phonons, permittivity and Born charges with their ground state (8 atoms, 5×5×5 k-mesh, further k-points of its own for the field's response): 28 s on 16 vCPUs (AMD EPYC).", "pydefect, finite-size charge corrections, 24 runs: 2 to 3 s each on 4 vCPUs (AMD EPYC), summing to 61 s.", "Its runs, timed or not, include those on the perfect crystal, and any on an element, but not those behind its hull of competing phases."]}}